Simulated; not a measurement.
{"formula": "KSc2F7", "space_group": "Cmmm", "property": "electronic permittivity and Born charges", "method": {"name": "HSE06 perturbation theory, with the ions held, on the structure from r²SCAN", "program": "dft", "known_error": "In our tests of HSE06 on 19 crystals without moments, the electronic permittivity was typically 2% from the measured one, and at worst 35% too low."}, "notes": ["The indices and the reflectance, at normal incidence, hold well below the gap and above the vibrations, and the polarisability is by Clausius and Mossotti's relation. A single permittivity is a mean over directions, and the single index and the reflectance follow from the mean electronic permittivity. The principal indices are listed lowest first, and the birefringence is their spread.", "Tensors have x along a and y in the plane of a and b, and a Born tensor is that of the atom at its site's listed position, with a row for each direction of the field. An element's sites are numbered in the structure's order.", "The structure's stability wasn't tested in HSE06.", "The remaining notes are on the crystal's structure and ground state.", "The gap of a halide in r²SCAN is typically 25 to 35% too narrow, by our tests."], "values": {"electronic_permittivity": 2.18, "refractive_index": 1.48, "principal_refractive_indices": [1.466, 1.473, 1.493], "birefringence": 0.027, "reflectance_below_the_gap": 0.037, "electronic_polarisability_Å3_per_formula_unit": 9.43, "electronic_permittivity_tensor": [[2.23, 0, 0], [0, 2.17, 0], [0, 0, 2.15]], "born_charges_e": [{"site": "K", "mean": 1.21, "tensor": [[1.09, 0, 0], [0, 1.27, 0], [0, 0, 1.27]]}, {"site": "Sc", "mean": 3.64, "tensor": [[3.84, 0, 0], [0, 3.47, 0], [0, 0, 3.63]]}, {"site": "F1", "mean": -1.27, "tensor": [[-0.72, 0, 0], [0, -2.43, 0], [0, 0, -0.67]]}, {"site": "F2", "mean": -1.26, "tensor": [[-0.72, 0, 0], [0, -0.69, 0], [0, 0, -2.37]]}, {"site": "F3", "mean": -1.17, "tensor": [[-1.65, 0.15, 0], [0.19, -1.1, 0], [0, 0, -0.78]]}]}, "structure": {"cell": {"a": 6.525, "b": 10.59, "c": 4.043}, "sites": [["K", "2a", 0, 0, 0], ["Sc", "4j", 0, 0.3068, 0.5], ["F", "2c", 0.5, 0, 0.5], ["F", "4i", 0, 0.2968, 0], ["F", "8q", 0.1893, 0.1444, 0.5]], "relaxed_in": "r²SCAN", "starting_structure": "a calculated one from the Materials Project"}, "ground_state": {"method": "r²SCAN", "program": "dft", "energy_above_hull_meV_per_atom": 0, "magnetic_order": "none"}, "run_times": {"this_property": ["HSE06 single point (10 atoms, 24 k-points): 8 s on 16 vCPUs (AMD EPYC).", "HSE06 DFPT permittivity and Born charges with their ground state (10 atoms, 24 k-points, further k-points of its own for the field's response): 29 s on 16 vCPUs (Intel Xeon).", "Together these used 9.9 vCPU-minutes."]}}